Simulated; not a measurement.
{"formula": "C7H7NO6Sr", "space_group": "P-1", "property": "effective masses", "method": {"name": "r²SCAN+rVV10 without spin–orbit coupling or phonons, as the bare bands' conductivity masses, averaged over each edge's carriers at 300 K", "program": "The DFT code and BoltzTraP2 26.3.1"}, "notes": ["A carrier's mass is the harmonic mean over directions.", "The distance to the next band is the least at one k-point, among the states within 0.1 eV of the edge.", "A density-of-states mass gives the effective density of states at 300 K, and can lie under the conductivity mass where a band isn't parabolic.", "Coordinates of k are in the reciprocal axes of the conventional cell.", "The remaining notes are on the crystal's structure and ground state.", "The gap in r²SCAN+rVV10 is typically 20 to 30% too narrow, by our tests."], "caution": "Some of these results are doubtful; see the notes after them.", "values": {"electron_mass_mₑ": 6.2, "electron_masses_by_direction_mₑ": {"at 14° from c": 4.2, "at 14° from b": 6.0, "at 10° from the normal to the bc plane": 12}, "electron_mass_within_layers_mₑ": 5.0, "electron_density_of_states_mass_mₑ": 4.7, "effective_density_of_conduction_states_at_300_K_per_cm3": 2.6e+20, "conduction_bottom_at": "zone-boundary point k = (0, 0.5, −0.5)", "distance_to_the_next_conduction_band_eV": 0.25, "hole_mass_mₑ": 5.1, "hole_masses_by_direction_mₑ": {"at 15° from c": 2.7, "at 18° from b": 5.0, "at 7° from the normal to the bc plane": 35}, "hole_mass_within_layers_mₑ": 3.6, "hole_density_of_states_mass_mₑ": 7.3, "effective_density_of_valence_states_at_300_K_per_cm3": 5e+20, "valence_top_at": "near k = (0.28, 0.07, 0.42)", "distance_to_the_next_valence_band_eV": 0.0}, "structure": {"cell": {"a": 7.656, "b": 7.966, "c": 8.036, "alpha": 88.43, "beta": 71.37, "gamma": 72.68}, "sites": [["Sr", "2i", 0.1929, 0.151, 0.369], ["C", "2i", 0.1304, 0.872, 0.1738], ["C", "2i", 0.1762, 0.6948, 0.0844], ["C", "2i", 0.1825, 0.6757, 0.9114], ["C", "2i", 0.2108, 0.4854, 0.6554], ["C", "2i", 0.211, 0.5436, 0.1752], ["C", "2i", 0.2239, 0.5077, 0.8353], ["C", "2i", 0.2608, 0.3639, 0.9358], ["O", "2i", 0.0275, 0.9023, 0.3335], ["O", "2i", 0.1325, 0.6229, 0.5915], ["O", "2i", 0.201, 0.9846, 0.0864], ["O", "2i", 0.2743, 0.3331, 0.5788], ["O", "2i", 0.3518, 0.8509, 0.4703], ["O", "2i", 0.4445, 0.9351, 0.7574], ["N", "2i", 0.2533, 0.3809, 0.1033], ["H", "2i", 0.1478, 0.7902, 0.8385], ["H", "2i", 0.2021, 0.5553, 0.3124], ["H", "2i", 0.2924, 0.2313, 0.8803], ["H", "2i", 0.2794, 0.7664, 0.5071], ["H", "2i", 0.3558, 0.9411, 0.8785], ["H", "2i", 0.3782, 0.9192, 0.6766], ["H", "2i", 0.4899, 0.7836, 0.4284]], "relaxed_in": "r²SCAN+rVV10", "starting_structure": "a measured one from the Crystallography Open Database"}, "ground_state": {"method": "r²SCAN+rVV10", "program": "dft", "energy_above_hull_meV_per_atom": 145, "magnetic_order": "none"}, "notes_on_the_results": {"notes": ["HSE06 puts the valence top at zone-boundary point k = (0, 0, 0.5), so the holes' masses may differ from these."], "on_the_method": {"known_error": "We have no test on bands as narrow as its electrons' and holes', whose masses depend strongly on the functional, and whose real carriers often hop as small polarons."}}, "run_times": {"this_property": ["r²SCAN+rVV10 single point with band energies, 6 runs (44 atoms, 3×3×3 k-mesh): from 9 s (bands at 1 k-point) to 38 s (bands at 320 k-points) on 16 vCPUs, summing to 2.6 min.", "BoltzTraP2, band interpolation and Boltzmann transport (44 atoms, 10 bands, 525 irreducible k-points): 7 s on 4 vCPUs (Intel Xeon).", "Together these used 42 vCPU-minutes."]}}